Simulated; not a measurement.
{"formula": "MnTi4S8", "space_group": "P-3m1", "property": "Bader charges", "method": {"name": "r²SCAN+rVV10, with Bader's analysis of the density", "program": "our DFT code", "known_error": "In our tests on over 100 crystals, our DFT code's and VASP's mean charges of an element differed by 0.01 e in the median, and by about 0.3 e at most, in perchlorates, where our DFT code's match a calculation with all the electrons."}, "notes": ["Sites are numbered by element in the order of the structure's list, and are given only where an element's atoms differ by 0.05 e or more.", "A Bader charge is not an oxidation state: in a salt it's usually smaller, and in an alloy it also counts how the atoms share the space.", "Our own script averages the atoms' charges, and gives any maximum of the density on a bond between two like atoms of a non-metal or metalloid to those atoms.", "Electrons between the atoms, as in an electride, count as an atom's unless the density has a maximum there.", "The remaining notes are on the crystal's structure and ground state.", "Without a U, r²SCAN+rVV10 can turn an insulating sulfide or selenide with moments into a metal, as r²SCAN did GaV₄S₈ in our tests, though most such metals had no gap in HSE06 either.", "r²SCAN+rVV10 can give a metal moments that are too large, or that the real one lacks, and can choose the wrong order."], "caution": "The crystal's structure or ground state is in some doubt; see the notes after the results.", "structure": {"cell": {"a": 3.449, "c": 23.124}, "sites": [["Mn", "1a", 0, 0, 0], ["Ti", "2c", 0, 0, 0.1327], ["Ti", "2c", 0, 0, 0.3768], ["S", "2d", "1/3", "2/3", 0.0654], ["S", "2d", "1/3", "2/3", 0.3164], ["S", "2d", "1/3", "2/3", 0.5632], ["S", "2d", "1/3", "2/3", 0.8099]], "relaxed_in": "r²SCAN+rVV10", "starting_structure": "a calculated one from the Materials Project"}, "values": {"mean_charges_e": {"Mn": 1.16, "Ti": 1.79, "S": -1.04}, "charges_of_unlike_sites_e": {"Ti1": 1.71, "Ti2": 1.86, "S1": -1.3, "S2": -0.94, "S3": -0.93, "S4": -0.98}, "mean_basin_volumes_Å3": {"Mn": 10.4, "Ti": 9.0, "S": 24.0}}, "ground_state": {"method": "r²SCAN+rVV10", "program": "our DFT code", "energy_above_hull_meV_per_atom": 73, "magnetic_order": "ferrimagnetic", "kind_of_order_is_decided_in_this_method": false}, "notes_on_the_results": {"notes": ["The remaining notes are on the crystal's structure and ground state.", "The crystal lies 73 meV per atom above another structure of this formula, one built by analogy with a form of FeTi₄S₈, in space group C2/m.", "The magnetic order is undecided, since the lowest states are too close to rank with confidence."]}, "run_times": {"this_property": ["Our DFT code, r²SCAN+rVV10 single point with Bader charges (13 atoms, 450 k-points, spin-polarised): 40 s on 16 vCPUs (Intel Xeon)."]}}